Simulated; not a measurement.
{"formula": "FeNbF6", "space_group": "P-1", "property": "lattice thermal conductivity", "of": {"temperature_K": 600}, "method": {"name": "the phonons' Boltzmann equation with three-phonon, four-phonon and isotope scattering but none by spins, and wave-like tunnelling between branches, on forces from r²SCAN+U", "program": "The DFT code, phono3py 4.13 and FourPhonon 1.3, with our own scripts for the force constants", "known_error": "Our test against measurement left out runs that failed such a check."}, "notes": ["Those differ slightly, which adds to the error of any difference between the runs, and can by itself fail a check.", "The forces are those of the ferrimagnetic state that was calculated, at 0 K. Heat that the spins carry is left out, and so is their scattering of phonons. That scattering would lower the lattice's part, above all where the spins are disordered. In our test at 300 K, MnF₂, MnO and MnTe, and NiO and Fe₂O₃ with a U, came out at 0.7 to 1.4 times their measured conductivities, but Cr₂O₃ at 3.4 times.", "An element's sites are numbered in the order in which the structure lists them.", "Wavevectors q are in the reciprocal axes of the conventional cell.", "The remaining notes are on the crystal's structure and ground state.", "r²SCAN+U can choose the wrong magnetic order, or give one to a crystal that really has none."], "caution": "Some of these results are doubtful; see the notes after them.", "values": {"conductivity_W_per_m_K": null}, "structure": {"cell": {"a": 5.175, "b": 5.207, "c": 5.78, "alpha": 90.36, "beta": 119.16, "gamma": 118.04}, "sites": [["Fe", "1a", 0, 0, 0], ["Nb", "1g", 0, 0.5, 0.5], ["F", "2i", 0.1159, 0.2617, 0.7498], ["F", "2i", 0.1182, 0.3742, 0.2622], ["F", "2i", 0.5044, 0.1304, 0.2514]], "relaxed_in": "r²SCAN+U (U = 2.5 eV on Fe)", "starting_structure": "a measured one from the Crystallography Open Database"}, "ground_state": {"method": "r²SCAN+U", "program": "dft", "energy_above_hull_meV_per_atom": 2, "magnetic_order": "ferrimagnetic"}, "notes_on_the_results": {"notes": ["The conductivity isn't settled, since the fitted force constants miss the cubic forces by 28.1%, where the limit is 25%. That is a failure of the fit, which in a magnet or a metal can come of the electrons changing their state as the atoms move.", "In displacements as large as thermal motion's at 600 K the cubic forces are 32.5% of the harmonic ones, and we trust force constants of the lattice at rest only up to 30%. Its phonons' widths are on average 17.2% of their frequencies, counting none as over 100%, where we trust this perturbation theory only up to 8%. The solution itself came to 1.50 W/(m K), as a mean over directions. That and the figures below may be far off, and count as no values. In our tests, crystals that were too anharmonic mostly came out at 0.4 to 0.9 times their measured conductivities, but CuI at 4 times. The force constants were fitted to the forces in 178 randomly displaced supercells, with Born charges found by perturbation theory with PBEsol+U, on the crystal as relaxed in that, with a U of 3.5 eV on Fe and 3.5 eV on Nb.", "By direction, the solution came to 1.40 W/(m K) along a, 1.39 along b and 1.53 along c, and its principal values are 1.36, 1.48 and 1.67. The lowest lies 31° from a.", "The heat capacity is 2.78 MJ/(m³ K). In displacements as large as classical thermal motion's, the cubic forces are 33% of the harmonic ones. The strongest bonds set that figure, which says little of a loosely held atom. Over all the modes, most of which carry little heat, the phonons' widths are on average 17.2% of their frequencies. Four-phonon collisions make 28% of the scattering of those that carry the heat.", "Half of the heat is carried by phonons below 62 cm⁻¹, and nine tenths below 336, in a spectrum that reaches 660 and whose widest gap runs from 382 to 428. Half is carried by free paths of over 1.7 nm, in modes that hold 3.5% of the heat capacity. Half is carried by phonons that are faster than 2.7 km/s, and half by those that live longer than 0.62 ps. These medians follow whichever modes still carry the heat, so more scattering can raise them.", "By frequency, in steps of 100 cm⁻¹ from zero, the shares of the heat are 68, 12, 9, 4, 3 and 4%, with 2% above 600. By branch, counted from the lowest at each wavevector, the first 6 carry 26, 25, 16, 2, 2 and 2%, and the other 18 together 28%.", "These are the 8 modes with the largest shares of the heat on this mesh of 1,331 wavevectors, each with its number of equivalent wavevectors, its frequency, speed and lifetime, and their joint share: branch 3 at q = (0, 0, 1/11), ×2, 24 cm⁻¹, 4.3 km/s, 6.3 ps, 1.4%; branch 2 at q = (0, 1/11, 0), ×2, 20 cm⁻¹, 3.5 km/s, 5.5 ps, 0.9%; branch 3 at q = (1/11, 0, −1/11), ×2, 23 cm⁻¹, 3.4 km/s, 4.9 ps, 0.7%; branch 2 at q = (1/11, 0, 0), ×2, 15 cm⁻¹, 2.8 km/s, 7.8 ps, 0.7%; branch 1 at q = (1/11, 0, 0), ×2, 2 cm⁻¹, 3.6 km/s, 4.3 ps, 0.7%; branch 3 at q = (1/11, −1/11, 0), ×2, 20 cm⁻¹, 3.1 km/s, 5.1 ps, 0.6%; branch 3 at q = (0, 1/11, 0), ×2, 22 cm⁻¹, 3.4 km/s, 4.2 ps, 0.6%; branch 1 at q = (0, 1/11, 0), ×2, 16 cm⁻¹, 3.2 km/s, 4.6 ps, 0.6%. The modes nearest Γ also stand for the longer waves that the mesh misses, so their shares, and those of the lowest frequencies, depend on the mesh. The four-phonon rates are sampled at random, so the lifetime and share of a mode that is scattered mostly that way can be far off.", "It would be 23% higher without four-phonon scattering, the same with one isotope of each element, and 1% lower by relaxation times, which treat every collision as resisting the flow. Tunnelling between modes gives 47% of it, or 0.71 W/(m K), which is left out of the shares of the heat above. Our own correction for the longest sound waves, which phono3py's mesh samples poorly, gives 3% of the conductivity. In grains of 100 nm, whose walls scatter every phonon, it is 1.47 W/(m K), or 98% as much. Of the heat in those grains, tunnelling aside, half is carried below 64 cm⁻¹ and nine tenths below 342, and the lowest three branches carry 65%. With the bulk crystal's tunnelling, the conductivity within such a grain is 1.38 W/(m K) along a, 1.37 along b and 1.49 along c. Tunnelling isn't calculated again for the mean values without four-phonon scattering, with one isotope of each element and in grains, but is held at 0.71 W/(m K).", "By the fitted force constants, the lowest optical mode at Γ is 93 cm⁻¹, with 100% of its kinetic energy on F (57% on F1 and 35% on F2); and the lowest mode of the waves that double the cell, at q = (1/2, 1/2, 1/2), is 44 cm⁻¹, with 39% of its kinetic energy on Nb, 34% on F (18% on F3 and 15% on F1) and 27% on Fe.", "At 600 K its phonons are strongly damped. Heat then also shifts their frequencies, which is left out, and can change the value by a third or more.", "A separate calculation of its harmonic spectrum, by frozen waves, found no imaginary mode at its own wavevectors.", "The remaining notes are on the crystal's structure and ground state.", "The crystal has moments on Nb, which has no U, and in our tests on such compounds the gap in r²SCAN+U was typically a third of HSE06's."]}, "run_times": {"this_property": ["Drawing of randomly displaced supercells: 1 s on 4 vCPUs (Intel Xeon).", "r²SCAN+U single point, 176 runs (spin-polarised): from 14 s (24 atoms, 18 k-points) to 2.3 min (40 atoms, 12 k-points) on 16 vCPUs, summing to 2.2 h.", "r²SCAN+U single point, 6 runs (spin-polarised): from 5.7 min (32 atoms, 16 k-points) to 16 min (40 atoms, 12 k-points) on 16 vCPUs (AMD EPYC), summing to 56 min.", "PBEsol+U single point, 4 runs (8 atoms, spin-polarised): from 5 s (48 k-points, light settings) to 18 s (100 k-points) on 4 vCPUs, summing to 46 s.", "PBEsol+U single point (8 atoms, 7×7×7 k-mesh, spin-polarised): 12 s on 16 vCPUs (AMD EPYC).", "PBEsol+U search for the lowest filling of the orbitals, 2 runs (8 atoms, 3×3×3 k-mesh, spin-polarised, light settings): 8 to 30 s each on 4 vCPUs.", "PBEsol+U relaxation (8 atoms, 100 k-points, spin-polarised, 11 steps): 15 s on 16 vCPUs (AMD EPYC).", "PBEsol+U single point with band energies, 2 runs (8 atoms, 7×7×7 k-mesh, spin-polarised): 13 s (bands at 51 k-points) and 20 s (bands at 261 k-points) on 16 vCPUs (AMD EPYC).", "PBEsol+U DFPT permittivity and Born charges with their ground state (8 atoms, 5×5×5 k-mesh, 6×6×6 k-mesh for the field's response in a reduced basis, 640-point k-mesh for the sum of the electric susceptibility, spin-polarised): 1.9 min on 16 vCPUs (AMD EPYC).", "phono3py and FourPhonon, phonon Boltzmann transport with three-phonon scattering and randomly sampled four-phonon processes, after a fit of force constants to given forces (8 atoms, 1,331 three-phonon q-points): 8.7 min on 16 vCPUs (Intel Xeon).", "Together these used 53 vCPU-hours."]}}